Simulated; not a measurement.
{"formula": "Cs4Cd2PbSn", "space_group": "Amm2", "property": "refractive index and optical absorption", "method": {"name": "r²SCAN with spin–orbit coupling, by independent particles, with the shift that would give HSE06's gap without the coupling, and without excitons, local fields or phonons", "program": "dft", "known_error": "In our tests it missed 15 measured gaps of compounds of Tl, Pb or Bi by 0.4 eV on average, mostly too low, and eight refractive indices were 4% too high."}, "notes": ["Each transition is smeared by 0.1 eV, which limits how well an onset is placed.", "The remaining notes are on the crystal's structure and ground state.", "Without spin–orbit coupling, the gap in r²SCAN of a compound of Pb, Bi or Po can be far wider than the real one, as it is in PbTe and Bi₂Te₃."], "caution": "Some of these results are doubtful; see the notes after them.", "values": {"refractive_index_at_long_wavelengths": 3.23, "electronic_permittivity": 10.5, "refractive_index_at_589_nm": 3.47, "refractive_index_at_589_nm_by_polarisation": {"along a": 3.78, "along b": 2.61, "along c": 3.94}, "birefringence_at_long_wavelengths": 0.654, "birefringence_at_589_nm": 1.327, "abbe_number": null, "onset_of_direct_absorption_at_1_per_μm_eV": 0.89, "onset_above_band_gap_eV": 0.27, "onset_of_direct_absorption_at_10_per_μm_eV": 1.43, "direct_absorption_at_589_nm_per_μm": 52, "efficiency_of_an_ideal_solar_cell_0.5_μm_thick_by_direct_absorption_percent": 17.6}, "structure": {"cell": {"a": 7.077, "b": 12.129, "c": 8.837}, "sites": [["Cs", "4d", 0, 0.1669, 0], ["Cs", "4e", 0.5, 0.1686, 0.2993], ["Cd", "4c", 0.2522, 0, 0.6533], ["Pb", "2a", 0, 0, 0.4038], ["Sn", "2b", 0.5, 0, 0.8971]], "relaxed_in": "r²SCAN", "starting_structure": "a calculated one from the Open Quantum Materials Database"}, "ground_state": {"method": "r²SCAN", "program": "dft", "energy_above_hull_meV_per_atom": 0, "magnetic_order": "none"}, "notes_on_the_results": {"notes": ["Every transition is moved up by 0.17 eV, which without the coupling would make the least direct gap 0.62 eV, as in HSE06. The coupling leaves r²SCAN's least direct gap as it is. It leaves r²SCAN's band gap as it is, so the band gap is taken as the 0.62 eV in HSE06.", "Some polarisation reaches 1 per μm at 0.63 eV, and at 1.11 eV all of them do, a spread of 0.48 eV. By axis, it is first reached at 1.11 eV along a, 0.63 eV along b and 1.04 eV along c.", "Up to 8 eV, the mean ε₂, smoothed by 0.1 eV, has a peak of 16 at 2.1 eV.", "Light of 589 nm lies above the direct gap, so the index there is the real part of a complex one, which we haven't tested and which can change fast with the wavelength. The mean index doesn't rise from 656 nm to 486, where it is 3.83 and 2.28, so it has no Abbe number.", "Sunlight (AM1.5G) offers 61.5 mA/cm² above the band gap of 0.62 eV, of which a film 500 nm thick on a mirror, with no reflection at its front, absorbs 54.8. With only the radiative loss of a perfect absorber with that gap, a film's efficiency would be 17.6%.", "Without the coupling, by the same functional and shift, absorption would reach 1 per μm at 0.93 eV, which is 0.31 eV above its band gap of 0.62 eV; the spread between polarisations would be 0.67 eV; at 589 nm the absorption would be 49 per μm and the index 3.79; a film's efficiency would be 17.1%.", "The coupling could be strong enough here to have inverted the bands, which this crystal's symmetry wouldn't show. If it has, this isn't an ordinary insulator's spectrum.", "The onsets share the error of HSE06's gap. In our tests on 27 semiconductors to which it gave under 1 eV, HSE06 missed the measured gap by 0.2 eV on average."]}, "run_times": {"this_property": ["r²SCAN single point, 2 runs (8 atoms): 25 s (36 k-points) and 36 s (120 k-points) on 4 vCPUs (Intel Xeon).", "HSE06 single point with band energies (8 atoms, 36 k-points, bands at 3 k-points): 12 s on 16 vCPUs (AMD EPYC).", "r²SCAN+SOC single point with band energies (8 atoms, 36 k-points, with a search for the band edges over many further k-points): 22 s on 16 vCPUs (Intel Xeon).", "r²SCAN+SOC ground state and band symmetries (8 atoms, 4×4×4 k-mesh): 98 s on 16 vCPUs (Intel Xeon).", "r²SCAN+SOC single point with independent-particle optics (8 atoms, 64 k-points, 1,728-point k-mesh for the optics, 228 bands): 17 min on 16 vCPUs (Intel Xeon).", "r²SCAN single point with independent-particle optics (8 atoms, 64 k-points, 1,728-point k-mesh for the optics, 114 bands): 3.0 min on 16 vCPUs (Intel Xeon).", "r²SCAN single point with independent-particle optics (8 atoms, 105 k-points, 114 bands, k·p interpolation between the k-points): 2.8 min on 4 vCPUs (Intel Xeon).", "Together these used 6.3 vCPU-hours."]}}